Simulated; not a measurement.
{"formula": "Y2FeSn6", "space_group": "Cmmm", "property": "Bader charges", "method": {"name": "r²SCAN, with Bader's analysis of the density", "program": "our DFT code", "known_error": "In our tests on over 100 crystals, our DFT code's and VASP's mean charges of an element differed by 0.01 e in the median, and by about 0.3 e at most, in perchlorates, where our DFT code's match a calculation with all the electrons."}, "notes": ["Sites are numbered by element in the order of the structure's list, and are given only where an element's atoms differ by 0.05 e or more.", "A Bader charge is not an oxidation state: in a salt it's usually smaller, and in an alloy it also counts how the atoms share the space.", "Our own script averages the atoms' charges, and gives any maximum of the density on a bond between two like atoms of a non-metal or metalloid to those atoms.", "Electrons between the atoms, as in an electride, count as an atom's unless the density has a maximum there.", "The values leave out spin–orbit coupling.", "The remaining notes are on the crystal's structure and ground state.", "r²SCAN puts the magnetic metals Cr, Fe and Co too low in energy beside many of their compounds, so one that has been made can seem unstable, most of all where that element is among its competing phases. r²SCAN puts grey tin, the reference for Sn, about 0.1 eV per atom too far below white tin, the metal (against the real difference in Mehl et al., arXiv:2010.07168). So a metal's formation energy can be about 0.1 eV too high for each Sn atom, as our fit to measured intermetallics also finds, with a wide scatter. That changes its energy above the hull only where elemental Sn is a competing phase.", "r²SCAN can give a metal moments that are too large, or that the real one lacks, and can choose the wrong order."], "structure": {"cell": {"a": 4.352, "b": 23.124, "c": 4.439}, "sites": [["Y", "4i", 0, 0.1768, 0], ["Fe", "2c", 0.5, 0, 0.5], ["Sn", "4i", 0, 0.4303, 0], ["Sn", "4j", 0, 0.0709, 0.5], ["Sn", "4j", 0, 0.2929, 0.5]], "relaxed_in": "r²SCAN", "starting_structure": "a calculated one from the Open Quantum Materials Database"}, "values": {"mean_charges_e": {"Y": 1.56, "Fe": -0.09, "Sn": -0.51}, "charges_of_unlike_sites_e": {"Sn1": -0.26, "Sn2": -0.25, "Sn3": -1.01}, "mean_basin_volumes_Å3": {"Y": 17.4, "Fe": 14.8, "Sn": 29.0}}, "ground_state": {"method": "r²SCAN", "program": "our DFT code", "energy_above_hull_meV_per_atom": 47, "magnetic_order": "antiferromagnetic"}, "run_times": {"this_property": ["Our DFT code, r²SCAN single point with Bader charges (18 atoms, 240 k-points, spin-polarised): 95 s on 16 vCPUs (AMD EPYC)."]}}